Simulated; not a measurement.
{"formula": "NaBa3SbO6", "space_group": "R-3c", "property": "refractive index and optical absorption", "method": {"name": "r²SCAN by independent particles, moved to HSE06's gap, without excitons, local fields, phonons or spin–orbit coupling", "program": "dft", "known_error": "In our tests on 54 crystals with direct gaps over 1.2 eV, it missed the refractive index measured below the gap by 3% on average, while Abbe numbers were about a quarter too high, and absorption near the edge was often only half the measured."}, "notes": ["If p, d or f levels of Sb form a band edge, spin–orbit coupling mixes them, which can brighten a weak or forbidden transition, though not one that parity forbids, and can shrink the spread between polarisations.", "The remaining notes are on the crystal's structure and ground state.", "The gap in r²SCAN is typically 20 to 30% too narrow, by our tests."], "structure": {"cell": {"a": 10.283, "c": 11.958}, "sites": [["Na", "6a", 0, 0, 0.25], ["Ba", "18e", 0.3502, 0, 0.25], ["Sb", "6b", 0, 0, 0], ["O", "36f", 0.0176, 0.1677, 0.4012]], "relaxed_in": "r²SCAN", "starting_structure": "a calculated one from the Materials Project"}, "values": {"refractive_index_at_long_wavelengths": 1.88, "electronic_permittivity": 3.52, "refractive_index_at_589_nm": 1.91, "refractive_index_at_589_nm_by_polarisation": {"across c": 1.91, "along c": 1.9}, "birefringence_at_long_wavelengths": 0.01, "birefringence_at_589_nm": 0.011, "abbe_number": 39, "onset_of_direct_absorption_at_1_per_μm_eV": 5.07, "onset_above_band_gap_eV": 0.38, "onset_of_direct_absorption_at_10_per_μm_eV": 5.64, "direct_absorption_at_589_nm_per_μm": 0, "efficiency_of_an_ideal_solar_cell_0.5_μm_thick_by_direct_absorption_percent": 0.0}, "ground_state": {"method": "r²SCAN", "program": "dft", "energy_above_hull_meV_per_atom": 0, "magnetic_order": "none"}, "notes_on_the_results": {"notes": ["Every transition is moved up by 0.99 eV, which makes the least direct gap 4.83 eV, as in HSE06. The band gap in HSE06 is 4.69 eV, and without phonons nothing is absorbed between the two.", "The transition across r²SCAN's least direct gap, at Γ, is forbidden or nearly so: its Kane energy 2|p|²/m is under 0.01 eV. The first transition at that point whose mean Kane energy is 1 eV or more lies 0.22 eV higher.", "Some polarisation reaches 1 per μm at 5.06 eV, and at 5.16 eV all of them do, a spread of 0.10 eV. By axis, it is first reached at 5.06 eV across c and 5.16 eV along c.", "Up to 12 eV, the mean ε₂, smoothed, has peaks of 4.3 at 8.1 eV, 5.4 at 9.5 eV and 3.4 at 10.6 eV.", "The onsets share the error of HSE06's gap. In our tests on crystals other than halides to which it gave 4 to 6 eV, HSE06 missed 14 measured band gaps by 0.4 eV on average, nearly always too narrow, and 28 edges of absorption by as much, either way."]}, "run_times": {"this_property": ["HSE06 single point with band energies (22 atoms, 3×3×3 k-mesh, bands at 3 k-points): 34 s on 16 vCPUs (AMD EPYC).", "r²SCAN single point with independent-particle optics, 2 runs (22 atoms, 54 k-points): 24 s (1 k-point for the optics, 71 empty bands) and 26 min (104 empty bands) on 4 vCPUs (AMD EPYC).", "Together these used 1.9 vCPU-hours."]}}